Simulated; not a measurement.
{"step": "HF* → F* + H*", "covered_by": "F*, 12 in the cell, or 9.7 a nm²", "face": "tetragonal MoSi₂(112)", "about": "Part of a network of reactions for the thermal atomic layer deposition of MoSi2 on itself. The slab was cut from the crystal at rev-vdW-DF2's lattice (a = 3.215, c = 7.867 Å), and is 8.3 Å thick, with its lowest 57% of atoms held and Si outermost. In rev-vdW-DF2 it had the lowest surface energy of 19 endings of 9 low-index faces that aren't polar, each in its smallest cell, at chemical potentials midway between those of the film's equilibria with its two neighbouring solids. In rev-vdW-DF2's tests of this slab with Cl, CO and an adatom, a finer k-mesh than the energies' moved an energy of adsorption by up to 0.02 eV (1.8%), a wider cell (where the site was the same) by 0.03 eV (2.3%), and more held layers by 0.09 eV (7.4%), where the percentages are of those energies' mean size. Its outer atoms shift off their symmetric places, in patterns that lie within 0.02 eV a cell of one another. The film is taken to be this form of the crystal, though it may grow in another, or be amorphous.", "method": "Plane-wave PAW DFT in our DFT code. rev-vdW-DF2 made the structures and vibrations, from starts that learned potentials proposed, and r²SCAN+rVV10, optB88-vdW and RPBE are single points on those structures. optB88-vdW is close kin to rev-vdW-DF2, so their agreement shows little. RPBE has no dispersion, so it binds large fragments too weakly, to the slab and to each other. A star marks what is adsorbed. Energies are electronic, with no zero-point energy unless they say so. PET-MAD ran with D3 dispersion. The slab is Mo24Si60, with its lowest 48 atoms held, in a cell of 1.24 nm² by 25 Å, with a dipole correction. Its k-mesh is 2×2 shifted for structures and 3×3 for energies, which are extrapolated from a Gaussian smearing of 0.2 eV. Each energy had a search for lower electronic states. rev-vdW-DF2's also tested for a magnet, and the other methods have spin only where it found one. In a bond or a structure the slab's atoms are marked (s) and the layer's (l), and z is from the slab's highest atom under the layer alone. Atoms count as bonded within 1.22 times the sum of their covalent radii plus 0.1 Å, and hollows of different stacking aren't told apart. Wavenumbers are with the slab held still, so by the reduced mass the stretch of a bond to one of its atoms is too low, by up to about half where that atom is much the lighter. The layer is held still too, so the stretch of a heavy atom's bond to one of its light atoms can be several times too low. The layer's copies are spectators, and whatever the equation names is added to them. Every structure has that same count, which stay whole on the slab but are arranged anew, and its energy is taken against the layer alone, as its own search arranged it, which needn't be the lowest way. What is added can squeeze the spectators into the rest of a small cell, which can cost more than on a wide face at this coverage. Only a metal atom that is added, bare or in a complex, may bond to spectators, and not if one of its ligands is their like. Any other bond to one counts as another species, and so as another step. Whether such a layer would form, or last at a process's temperature, isn't tested here. Each reactant and product is at its lowest found, in a cell of its own with the whole layer.", "the_layer_alone_in_rev-vdW-DF2": {"copies_by_their_bonds": {"F to 1 Si": 8, "F to 1 Mo and 1 Si": 3, "F to 2 Si": 1}, "it_rebuilds_the_face": "It moves atoms of the slab by up to about 1.6 Å."}, "search": "The learned potential PET-MAD began 18 scans and 40 guesses with the bonds half made, tried tops in 96 further arrangements of the spectators, and refined the lowest. DFT tried 2 of its lowest paths, and a lower one may exist. Moves between sites, of the spectators too, are taken to be faster than the step.", "known_errors": ["Against 15 barriers of small molecules on Ru, Rh, Ir and NiAl, derived from measurements (three are those of functionals that match molecular beams, one of them RPBE), the mean absolute error was 0.41 eV (46% of the mean size) in rev-vdW-DF2, 0.50 (55%) in r²SCAN+rVV10, 0.35 (39%) in optB88-vdW and 0.16 (18%) in RPBE. On average rev-vdW-DF2 put the 7 from the gas 0.56 eV (77%) too low, the 5 splittings on the surface 0.29 eV (31%) too low and the 3 recombinations 0.28 eV (22%) too high. In rev-vdW-DF2, 29 differences between them of over 0.2 eV (0.87 on average) were 58% off, and 86% had the right sign. So rev-vdW-DF2 missed our pass mark (0.2 eV and 25%, with differences under 50% off and 85% right in sign). RPBE met it. Trends between faces are barely tested. No measured case had a halogen, a precursor or a large ligand, or was on Mo or a silicide.", "That check is of clean faces. Among spectators only two values were checked, water's binding among O on Ru and CO's barrier to burning among O on Rh (with 0.44 of a layer, against the measured 0.5), and the mean absolute error was 0.18 eV (20% of the mean size) in rev-vdW-DF2, 0.33 (37%) in r²SCAN+rVV10, 0.18 (21%) in optB88-vdW and 0.27 (30%) in RPBE. These are too few for a pass.", "A lower arrangement may exist. A fragment that is no step's reactant has seldom had such a start.", "Of 161 random states and tops on covered faces, a search twice as long from another seed found one lower by over 0.1 eV for 29 (18%), by 1.12 eV at most, and only a higher one for 25. It found one for 1 of the 2 that had none.", "In 14 random cases with no spin in the narrower cells, VASP's r²SCAN+rVV10 gave the saddles' heights over their two ends within 0.008 eV of this program's on average (1.0% of their mean size), and 0.04 eV at worst."], "outcome": "The top is a saddle that was converged on DFT's forces, with a negative curvature along its mode. DFT relaxations from its two sides gave the structures before and after it. Those could stop at 0.05 eV/Å, so either may be a shelf and no true minimum.", "top_above_the_reactants_eV": {"covered": {"rev-vdW-DF2": 0.65, "r²SCAN+rVV10": 0.68, "optB88-vdW": 0.69, "RPBE": 0.82, "range": "0.17 eV, 24% of their mean size (0.04 eV without RPBE)"}, "clean": {"rev-vdW-DF2": 0.35, "r²SCAN+rVV10": 0.33, "optB88-vdW": 0.38, "RPBE": 0.49}}, "top_above_the_free_molecule_eV": {"covered": {"rev-vdW-DF2": 0.34, "r²SCAN+rVV10": 0.31, "optB88-vdW": 0.34, "RPBE": 0.75, "range": "0.44 eV, 101% of their mean size (0.03 eV without RPBE)", "signs": "agree"}, "clean": {"rev-vdW-DF2": 0.08, "r²SCAN+rVV10": 0.03, "optB88-vdW": 0.1, "RPBE": 0.4}}, "top_above_the_products_eV": {"covered": {"rev-vdW-DF2": 1.37, "r²SCAN+rVV10": 1.46, "optB88-vdW": 1.55, "RPBE": 1.37, "range": "0.18 eV, 13% of their mean size (0.18 eV without RPBE)"}, "clean": {"rev-vdW-DF2": 2.33, "r²SCAN+rVV10": 2.53, "optB88-vdW": 2.44, "RPBE": 2.41}}, "reaction_energy_eV": {"covered": {"rev-vdW-DF2": -0.71, "r²SCAN+rVV10": -0.79, "optB88-vdW": -0.86, "RPBE": -0.55, "range": "0.31 eV, 43% of their mean size (0.15 eV without RPBE)", "signs": "agree"}, "clean": {"rev-vdW-DF2": -1.98, "r²SCAN+rVV10": -2.2, "optB88-vdW": -2.05, "RPBE": -1.92}}, "rise_of_the_top_from_the_clean_face_eV": {"rev-vdW-DF2": 0.25, "r²SCAN+rVV10": 0.28, "optB88-vdW": 0.24, "RPBE": 0.36, "range": "0.12 eV, 42% of their mean size (0.04 eV without RPBE)", "signs": "agree"}, "rates": {"about": "By transition-state theory, at kT/h over the highest in free energy of the top and the two sides, with no tunnelling, diffusion or count of equivalent paths. Where two fragments meet, a constant is per site, and is to be multiplied by both coverages. The adsorbate's atoms vibrate harmonically on a rigid slab, with imaginary modes and those under 50 cm⁻¹ raised to that, which understates the entropy of what is loosely bound. They leave out the layer's own vibrations and the entropy of its arrangements.", "°C": [200, 300, 400], "forward": {"rev-vdW-DF2_zero_point_change_to_the_top_eV": -0.16, "rev-vdW-DF2_prefactor_over_the_top_at_300_°C_per_s": "7.5e+11", "log10_rate_constant_per_s": {"rev-vdW-DF2": [6.6, 7.5, 8.2], "r²SCAN+rVV10": [6.3, 7.3, 8.0], "optB88-vdW": [6.1, 7.1, 7.9], "RPBE": [4.8, 6.0, 6.9], "range": [1.8, 1.5, 1.3], "range_without_RPBE": [0.5, 0.4, 0.3]}}, "backward": {"rev-vdW-DF2_zero_point_change_to_the_top_eV": -0.11, "rev-vdW-DF2_prefactor_over_the_top_at_300_°C_per_s": "1.8e+13", "log10_rate_constant_per_s": {"rev-vdW-DF2": [-0.2, 2.2, 3.9], "r²SCAN+rVV10": [-1.2, 1.4, 3.2], "optB88-vdW": [-2.2, 0.6, 2.5], "RPBE": [-0.2, 2.2, 3.9], "range": [2.0, 1.6, 1.4], "range_without_RPBE": [2.0, 1.6, 1.4]}}, "from_the_gas": {"about": "Of an ideal gas that is trapped at every collision, and then either leaves or takes this step, on 15 sites a nm². It assumes a free way to where the path begins, which may be a ready hole in the layer, so the real chance may be orders of magnitude lower.", "collisions_per_site_and_s_at_10_Pa": [18000.0, 16000.0, 15000.0], "log10_chance_per_collision_if_the_way_in_is_free": {"rev-vdW-DF2": [-5.1, -4.6, -4.2], "r²SCAN+rVV10": [-4.8, -4.3, -4.0], "optB88-vdW": [-5.1, -4.6, -4.2], "RPBE": [-9.5, -8.2, -7.3], "range": [4.7, 3.9, 3.3], "range_without_RPBE": [0.3, 0.3, 0.2]}}}, "in_rev-vdW-DF2": {"apart": {"HF*": "no bond to the slab", "F*": "F to 1 Si", "H*": "H to 1 Si"}, "along_the_path": {"before": {"eV_against_the_top_on_the_structures_mesh": -0.6, "parting_F1–H2_Å": 0.94, "bonded": "it lies clear of the slab"}, "top": {"eV_against_the_top_on_the_structures_mesh": 0.0, "parting_F1–H2_Å": 1.2, "bonded": "F to 1 Si; H to 1 Mo"}, "after": {"eV_against_the_top_on_the_structures_mesh": -1.48, "parting_F1–H2_Å": 3.01, "bonded": "F to 1 Si; H to 1 Mo and 1 Si"}}, "at_the_top": {"bonds_to_the_slab_Å": {"F1–Si(s)": [1.92], "H2–Mo(s)": [2.16]}, "own_bonds_Å": {"F1–H2": 1.2}, "bader_charge_e": -0.42, "bader_charges_e": {"F1": -0.74, "H2": 0.32}, "work_function_eV": {"the_layer_alone": 6.27, "with_it": 6.34}, "wavenumbers_cm-1": "1053i 146 195 428 623 1037", "to_the_nearest_spectators_Å": ["H2–F(l) 2.62", "F1–F(l) 2.83", "F1–F(l) 2.99"], "structure_Å": "F1 0.00 0.00 0.27; H2 0.31 -0.98 -0.34; Si(s) 0.39 0.82 -1.42; Mo(s) 1.25 -1.48 -2.23; F(l) -0.10 -3.35 0.70; F(l) -2.42 -1.45 0.02; F(l) 2.96 0.08 0.70"}}, "doubts": ["Some of these results are doubtful; see the notes after them."], "notes_on_the_results": {"doubts": ["HF*, with the layer, moves an atom of the slab by about 1.59 Å, so it doesn't simply lie on the face as that was cut.", "F*, with the layer, moves an atom of the slab by about 1.58 Å, so it doesn't simply lie on the face as that was cut.", "H*, with the layer, moves an atom of the slab by about 1.58 Å, so it doesn't simply lie on the face as that was cut.", "The top, with the layer, moves an atom of the slab by about 1.58 Å, so it doesn't simply lie on the face as that was cut.", "The clean face's top moves distant atoms of the slab by up to 0.45 Å, so its energy may include a change of the face itself."]}, "run_times": ["a search for a fragment's layers with the learned potential PET-MAD (113 atoms): 2,383 s on 16 vCPUs (AMD EPYC).", "anneals by molecular dynamics, and relaxations with a learned potential, and not DFT (96 atoms): 78 s on one shared H100.", "relaxations with a learned potential, and not DFT (96 atoms): 2 s on one shared H100.", "rev-vdW-DF2 relaxation of a slab in our DFT code, 4 runs (96 atoms): 76 to 110 s each on 16 vCPUs (AMD EPYC).", "rev-vdW-DF2 single point on a slab in our DFT code, with a search for lower electronic states, 3 runs (96 to 98 atoms): 21 to 209 s each on 16 vCPUs (AMD EPYC).", "a search for a fragment's poses with the learned potential PET-MAD (86 atoms): 146 s on 16 vCPUs (AMD EPYC).", "a search for a step's saddles with the learned potential PET-MAD, 2 runs (86 to 98 atoms): 1,653 to 2,834 s each on 16 vCPUs (AMD EPYC, Intel Xeon).", "a search for a fragment's poses among spectators with the learned potential PET-MAD (98 atoms): 814 s on 16 vCPUs (AMD EPYC).", "rev-vdW-DF2 search for a saddle and its ends in our DFT code, with the learned potential PET-MAD choosing the steps (98 atoms): 633 s on 16 vCPUs (AMD EPYC).", "r²SCAN+rVV10 single point on a slab in our DFT code, with a search for lower electronic states, 2 runs (96 to 98 atoms): 115 to 116 s each on 16 vCPUs (AMD EPYC).", "optB88-vdW single point on a slab in our DFT code, with a search for lower electronic states, 2 runs (96 to 98 atoms): 32 to 35 s each on 16 vCPUs (AMD EPYC).", "RPBE single point on a slab in our DFT code, with a search for lower electronic states, 2 runs (96 to 98 atoms): 26 to 39 s each on 16 vCPUs (AMD EPYC, Intel Xeon).", "rev-vdW-DF2 force constants of an adsorbate by finite differences in our DFT code (98 atoms): 114 s on 16 vCPUs (AMD EPYC)."]}